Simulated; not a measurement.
{"step": "H in the N vacancy → the vacancy + H on a nearby anion, in a cell of charge +2", "site": "a vacancy of N", "place": "6.1 Å into the GaN from interface 2, the N face, (000-1), of GaN under Al₂O₃", "stack": "Al₂O₃ on GaN(0001)", "series": ["the step H in the N vacancy → the vacancy + H on a nearby anion, in a cell of charge +2, at the N vacancy of GaN in a stack of Al₂O₃ on GaN(0001), by its depth at interface 2, the N face, (000-1), of GaN under Al₂O₃"], "model": "The clean cell has 285 atoms and is 11.5 × 11.5 Å in the plane. It repeats 13 Å of GaN and 11 Å of amorphous Al₂O₃, with no vacuum. The cell is a periodic stack of 13 Å of GaN(0001), at its own r²SCAN lattice in the plane, and 11 Å of amorphous Al₂O₃, of about 3.2 g/cm³. The channel's two faces have 14 Ga–O, 12 N–Al, 3 N–H and 1 Ga–H bonds. The film has just enough oxygen to close every shell. The learned potentials NEP89 and PET-MAD melted the film and cooled it over about 110 ps, with restraints that kept the faces' chosen bonds, the layers and a small dipole, and hindered its crystallising. It was chosen from several such quenches for a clean gap and a weak field in the channel, in r²SCAN. r²SCAN made and undid 24 defects in it, to let it settle, and relaxed its atoms and its period. A real interface has many local structures, and this is only one model. The disorder of so small a cell leaves a built-in field of about 0.9 V/nm in the film, in HSE06, which shifts its levels with depth. The Al₂O₃ has partly ordered, following the crystal, with its O in five planes, so it is no true glass, though its band edges are taken as the glass's.", "method": "Plane-wave PAW DFT in our DFT code, with waves that fade out about a cutoff of 510 eV and end at 561, the one k-point (¼, ¼, ¼) and 0.01 eV of Gaussian smearing. A model of springs sketched routes for this step, with its possible partners and the sides from which they meet. A learned potential followed those, and proposed 4 routes. The meta-GGA r²SCAN took a single point at each one's top, and relaxed the ends of each, with all atoms free in a fixed lattice. It ran a climbing-image nudged elastic band of five inner images on 3 of them, and the one with about the lowest top is given, with a preference for the named bonds and for low ends. The screened hybrid HSE06 then relaxed that route's ends and band again. The values in the double range-separated hybrid HISS are single points on HSE06's structures. A charge's periodic images are removed by this study's own solution of Komsa and Pasquarello's model for layered dielectrics. A band edge is the bulk's in the same functional, lined up by the potential in its layer. Every functional's start, top and end were solved with a search for lower electronic states. This is one step at one site of one model, and another mechanism can be lower. The energies have no vibrations, tunnelling or temperature.", "known_errors": "Against 10 measured activation energies of H₂'s reaction with dangling bonds and of the H's loss, with zero-point terms, HSE06 was 0.35 eV off on average (16% of their size). That missed our marks, but beat predicting no change between like cases. The others' mean misses were: HISS 0.36 eV (17%), r²SCAN 0.39 eV (18%). At the Si and Ge of a channel, its barriers counted from H₂ in the gas were on average 0.33 eV too low (21%), and its energies to free an H atom 0.48 eV too high (18%). Some of the measured barriers count from H₂ dissolved in the oxide, which could move that first error by 0.1 eV (6%) either way. Those are all in Si, SiGe, SiC or SiO₂, and no other material's, passivant's or step's energy was checked. In 162 cases drawn at random, a wider search from another seed found a top over 0.1 eV lower in r²SCAN for 11, by up to 1.05 eV (65% of its barrier). In 124 cases, VASP's r²SCAN barrier on the same structures differed by 0.01 eV on average (0.9%).", "notes": ["In r²SCAN another route's end, with the products placed otherwise, lies 0.41 eV under this one's, so the barrier from there is that much higher."], "conventions": "The reaction energy is the end's less the start's. Each is this route's own local minimum, with the reactants or the products side by side, and their lowest form can lie well under it. Atoms keep their numbers in the clean stack, but for added ones and the site's own H, which follow those, and z runs across the layers. Each near atom is given in one periodic image, so a bond may cross the cell's edge. An IAO charge is an atom's charge in our DFT code's intrinsic atomic orbitals. This thin cell's gap is wider than the bulk's, so it can hold a carrier on atoms that it would leave in a thick layer.", "bonds_in_HSE06": {"formed": ["N70–H286"]}, "barrier_eV": {"HSE06": 2.36, "HISS": 2.65, "r²SCAN": 2.29}, "reverse_barrier_eV": {"HSE06": 0.99, "HISS": 1.08, "r²SCAN": 0.88}, "reaction_energy_eV": {"HSE06": 1.37, "HISS": 1.57, "r²SCAN": 1.41}, "agreement_of_the_functionals": {"spread_of_the_barrier": "0.36 eV, or 15% of HSE06's barrier", "all_give_the_reaction_energy_one_sign": true}, "paths": {"HSE06": {"distance_along_it_angstrom": [0.0, 0.49, 1.21, 1.42, 1.9, 2.37, 2.88], "uncorrected_energy_eV": [0.0, 0.08, 0.86, 1.33, 2.34, 1.48, 1.35], "lengths_angstrom": {"N70–H286": [3.17, 2.87, 2.26, 2.05, 1.49, 1.05, 1.03], "Ga85–H286": [2.06, 1.89, 1.74, 1.71, 1.7, 1.89, 2.17]}}, "r²SCAN": {"distance_along_it_angstrom": [0.0, 0.5, 0.95, 1.43, 1.91, 2.36, 2.9], "uncorrected_energy_eV": [0.0, 0.07, 0.41, 1.33, 2.28, 1.53, 1.4], "lengths_angstrom": {"N70–H286": [3.18, 2.87, 2.51, 2.05, 1.49, 1.05, 1.03], "Ga85–H286": [2.05, 1.89, 1.79, 1.69, 1.69, 1.88, 2.17]}}}, "hydrogen's_vibrations_in_r²SCAN": {"moving_atoms_with_all_others_held": ["H286"], "harmonic_modes_per_cm": {"start": [656, 698, 758], "top": ["1375i", 754, 1518], "end": [751, 976, 3086]}, "zero_point_energy_to_add_eV": {"barrier": {"H": 0.01, "D": 0.007}, "reverse_barrier": {"H": -0.158, "D": -0.111}, "reaction_energy": {"H": 0.167, "D": 0.118}}}, "rates": {"about": "Estimates as (kT/h) exp(−barrier/kT), with any zero-point term above, and with no entropy or tunnelling. They are for atoms that already lie as at that end, so the supply of a reactant isn't in them. A barrier under 0.15 eV has none, nor has a path with no top between its ends, or an end that is held or that lies over a dip. The isotope ratio is from the harmonic partition functions of the modes above. An error of 0.1 eV is a factor of 18 at 125 °C, and of 6 at 400 °C.", "forward at 125 °C": {"log10_per_second": {"HSE06": -17.1, "HISS": -20.8, "r²SCAN": -16.2}, "spread_in_decades": 4.6, "rate_over_that_with_D_for_every_moving_H": 1.1}, "forward at 400 °C": {"log10_per_second": {"HSE06": -4.6, "HISS": -6.8, "r²SCAN": -4.1}, "spread_in_decades": 2.7, "rate_over_that_with_D_for_every_moving_H": 1.3}, "reverse at 125 °C": {"log10_per_second": {"HSE06": 2.4, "HISS": 1.2, "r²SCAN": 3.8}, "spread_in_decades": 2.6, "rate_over_that_with_D_for_every_moving_H": 4.0}, "reverse at 400 °C": {"log10_per_second": {"HSE06": 6.9, "HISS": 6.2, "r²SCAN": 7.7}, "spread_in_decades": 1.5, "rate_over_that_with_D_for_every_moving_H": 2.4}}, "electrons_in_HSE06": {"gap of GaN, eV": 3.21, "start": {"iao_charges": {"H286": -0.17, "Ga85": 0.82, "Ga86": 0.82, "Ga89": 0.84, "Ga56": 0.87, "N70": -0.84}, "localised orbitals over the valence edge of GaN": [{"eV": 3.24, "spin": "both", "filling": 0.0, "largest_shares": {"H286": 0.12, "Ga89": 0.1, "Ga85": 0.08, "N74": 0.04}}]}, "top": {"iao_charges": {"H286": 0.16, "Ga85": 0.67, "Ga86": 0.81, "Ga89": 0.72, "Ga56": 0.77, "N70": -0.82}, "localised orbitals over the valence edge of GaN": [{"eV": -0.5, "spin": "both", "filling": 1.0, "largest_shares": {"H286": 0.14, "N70": 0.14, "Ga85": 0.07, "Ga89": 0.07}}, {"eV": 2.45, "spin": "both", "filling": 0.0, "largest_shares": {"Ga86": 0.23, "H286": 0.16, "N70": 0.1, "N101": 0.05}}]}, "end": {"iao_charges": {"H286": 0.3, "Ga85": 0.63, "Ga86": 0.69, "Ga89": 0.72, "Ga56": 0.76, "N70": -0.83}, "localised orbitals over the valence edge of GaN": [{"eV": -0.54, "spin": "both", "filling": 1.0, "largest_shares": {"Ga85": 0.13, "Ga86": 0.1, "Ga89": 0.09, "Ga56": 0.07}}, {"eV": 3.13, "spin": "both", "filling": 0.0, "largest_shares": {"Ga89": 0.2, "Ga85": 0.11, "Ga86": 0.06, "N74": 0.04}}]}}, "ends_in_HSE06": {"start": [{"atom": "H286", "bonds_angstrom": {}}, {"atom": "Ga85", "bonds_angstrom": {"N70": 1.894, "N100": 1.894, "N67": 1.899}, "bond_angles_degrees": [113.3, 114.6, 114.9]}, {"atom": "Ga86", "bonds_angstrom": {"N101": 1.89, "N72": 1.892, "N68": 1.899}, "bond_angles_degrees": [112.3, 114.6, 114.7]}, {"atom": "Ga89", "bonds_angstrom": {"N104": 1.889, "N74": 1.889, "N73": 1.892}, "bond_angles_degrees": [114.4, 114.6, 114.9]}, {"atom": "Ga56", "bonds_angstrom": {"N40": 1.869, "N41": 1.873, "N44": 1.876}, "bond_angles_degrees": [117.6, 119.0, 119.0]}, {"atom": "N70", "bonds_angstrom": {"Ga85": 1.894, "Ga88": 1.956, "Ga55": 1.964, "Ga84": 1.989}, "bond_angles_degrees": [104.2, 108.2, 108.6, 110.6, 111.6, 113.4]}], "end": [{"atom": "H286", "bonds_angstrom": {"N70": 1.032}}, {"atom": "Ga85", "bonds_angstrom": {"N100": 1.918, "N67": 1.92, "N70": 2.01}, "bond_angles_degrees": [106.8, 107.8, 113.0]}, {"atom": "Ga86", "bonds_angstrom": {"N101": 1.922, "N72": 1.93, "N68": 1.933}, "bond_angles_degrees": [108.2, 110.7, 111.2]}, {"atom": "Ga89", "bonds_angstrom": {"N104": 1.912, "N74": 1.918, "N73": 1.936}, "bond_angles_degrees": [111.1, 111.5, 111.5]}, {"atom": "Ga56", "bonds_angstrom": {"N41": 1.895, "N44": 1.904, "N40": 1.907}, "bond_angles_degrees": [113.7, 113.7, 113.9]}, {"atom": "N70", "bonds_angstrom": {"H286": 1.032, "Ga85": 2.01, "Ga55": 2.06, "Ga84": 2.234}, "bond_angles_degrees": [78.0, 84.6, 102.6, 106.7, 113.7, 166.9]}]}, "near_atoms_in_HSE06_angstrom": {"start": {"H286": [-0.84, 1.43, 0.36], "N70": [0.08, -1.6, 0.18], "Ga85": [-1.3, -0.5, 0.87], "Ga89": [1.13, 1.99, 0.91], "Ga88": [1.86, -1.13, 0.86], "N73": [2.27, 0.66, 0.19], "Ga55": [0.08, -1.61, -1.79], "Ga56": [-0.83, 1.4, -2.19], "N40": [-1.28, -0.39, -2.46], "Ga58": [2.29, 0.65, -1.77], "N100": [-1.25, -0.34, 2.76], "N67": [-3.02, -0.85, 0.14], "N44": [0.96, 1.93, -2.38], "N43": [1.84, -1.11, -2.43], "N104": [0.94, 1.94, 2.78], "Ga84": [-0.37, -3.42, 0.83], "Ga86": [-2.25, 2.82, 0.87], "Ga115": [0.09, -1.64, 3.42], "Ga116": [-0.82, 1.44, 3.44], "N74": [1.39, 3.72, 0.19], "N61": [3.16, -2.39, 0.17], "N39": [-0.38, -3.39, -2.37], "N41": [-2.15, 2.71, -2.4], "N101": [-2.12, 2.73, 2.76], "Ga80": [-3.49, -2.66, 0.81], "Ga81": [-4.36, 0.41, 0.8], "N68": [-3.9, 2.2, 0.16], "Ga112": [-3.05, -0.85, 3.38]}, "top, those over 0.1 Å from the start": {"H286": [0.0, 0.0, 0.0], "N70": [0.1, -1.48, 0.14], "Ga85": [-1.4, -0.36, 0.91], "Ga89": [1.04, 1.93, 0.85], "Ga56": [-0.81, 1.38, -1.98]}, "end, those over 0.1 Å from the start": {"H286": [0.52, -0.54, -0.2], "N70": [0.08, -1.42, 0.12], "Ga85": [-1.36, -0.22, 0.84], "Ga89": [1.0, 1.96, 0.87], "Ga88": [2.01, -1.14, 0.95], "Ga55": [0.04, -1.64, -1.93], "Ga56": [-0.85, 1.4, -1.93], "Ga86": [-2.16, 2.72, 0.82]}}, "other_routes_in_r²SCAN": ["Its top lies 0.01 eV under the given one's.", "Its top lies 0.01 eV under the given one's."], "run_times": ["r²SCAN relaxation in our DFT code (285 atoms): 92 s on 16 vCPUs (AMD EPYC).", "r²SCAN single point with a search for lower states in our DFT code, 4 runs (285 atoms): 141 to 609 s each on 16 vCPUs (AMD EPYC, Intel Xeon).", "sketches of the reaction's routes from a model of springs: 4 s on 2 vCPUs (AMD EPYC).", "searches for saddles and their ends with a learned potential, and not DFT (285 atoms): 37 s on one shared H100.", "r²SCAN single point in our DFT code, 4 runs (285 atoms): 51 to 108 s each on 16 vCPUs (AMD EPYC, Intel Xeon, Intel Xeon 6975P-C).", "r²SCAN relaxation of a reaction's end in our DFT code, 8 runs (285 atoms): 112 to 707 s each on 16 vCPUs (AMD EPYC, AMD EPYC 9755, Intel Xeon).", "r²SCAN elastic band in our DFT code, 3 runs (285 atoms): 899 to 1,630 s each on 16 vCPUs (AMD EPYC, Intel Xeon).", "HSE06 relaxation in our DFT code (285 atoms): 342 s on 16 vCPUs (AMD EPYC).", "HSE06 single point with a search for lower states in our DFT code (285 atoms): 611 s on 32 vCPUs (AMD EPYC).", "HSE06 relaxation of a reaction's end in our DFT code, 2 runs (285 atoms): 305 to 631 s each on 16 vCPUs (AMD EPYC, Intel Xeon).", "HSE06 elastic band in our DFT code (285 atoms): 5,767 s on 32 vCPUs (Intel Xeon).", "HSE06 single point with a search for lower states in our DFT code, 3 runs (285 atoms): 38 to 39 s each on one H100.", "HISS single point with a search for lower states in our DFT code, 3 runs (285 atoms): 53 to 74 s each on one H100.", "HISS single point with a search for lower states in our DFT code (285 atoms): 607 s on 32 vCPUs (AMD EPYC).", "r²SCAN displacements of hydrogen in our DFT code, 3 runs (285 atoms): 258 to 528 s each on 16 vCPUs (AMD EPYC, Intel Xeon)."]}